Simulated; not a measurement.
{"formula": "YMnO3", "space_group": "Pnma", "property": "orbital make-up of the electronic states", "method": {"name": "r²SCAN+U (U = 1.7 eV on Mn), with Löwdin's projections of the states", "program": "our DFT code", "known_error": "In our tests on eleven compounds of Cr to Ni, VASP's U, which acts on other orbitals than our DFT code's, gave the d states 1 to 9 points more of the valence edge, in one made the lowest empty state another band's, and moved the d states' centre up by up to 0.4 eV and the anion's p down by up to 0.6 in the five where those were compared, while another choice of orbitals often changes a share by 10 to 60% of itself."}, "notes": ["Our DFT code projects the states on free atoms' orbitals, made orthogonal by Löwdin's method, and our own script averages over energy, so counts and shares are approximate.", "A shell's centre is the mean energy of the middle 80% of its filled states, over all its element's atoms, and its marks are the means around their 10% and 90% points. Its count includes its share of the bonds, so a formally empty shell has one too.", "What a shell has below the lowest energy that is counted, as in the 2s bands of N, O and F, is left out, so its count can be short.", "Energies are from the valence-band top, and states are counted down to −12 eV. A shell may have gaps between its marks, so its centre is a mean and needn't be a level. Weight in a distant band can pull a mark far out, and the centre too.", "The U lowers the filled states of the shell that it acts on and raises the empty ones, so these figures depend on its size.", "The shares of the highest filled and the lowest empty state are means over any states that are degenerate with them. Those within 0.3 eV can differ, since a flatter band nearby can outweigh that state.", "The rest of the states lies in shells that aren't named, such as most elements' outer s, or in no orbital, as between the atoms. Most metals' empty p shells aren't projected on, so their neighbours' counts and shares take in part of that weight.", "The d shell of Y is wide enough to take in part of the neighbours' states, so its weight in the filled states can be too high.", "The remaining notes are on the crystal's structure and ground state.", "A real form can lie above another if it is made at high pressure or temperature. DFT can also misrank two forms, as r²SCAN puts rutile above anatase, and hcp Co above bcc.", "In our tests on oxides, the gap in r²SCAN with a U missed measured ones by 0.5 eV on average, and was about as often too wide as too narrow.", "r²SCAN+U can choose the wrong magnetic order, or give one to a crystal that really has none."], "caution": "The crystal's structure or ground state is in some doubt; see the notes after the results.", "values": {"filled_shells": {"Y 4d": {"electrons_per_atom": 1.2, "centre_eV": -4.31, "lower_mark_eV": -6.1, "upper_mark_eV": -2.4}, "Mn 3d": {"electrons_per_atom": 4.9, "centre_eV": -4.24, "lower_mark_eV": -6.3, "upper_mark_eV": -1.5}, "O 2p": {"electrons_per_atom": 5.0, "centre_eV": -3.81, "lower_mark_eV": -6.0, "upper_mark_eV": -2.0}}, "shares_within_0.3_eV_of_the_valence_band_top_percent": {"O 2p": 51, "Mn 3d": 42, "Y 4d": 2, "the rest": 6}, "shares_within_0.3_eV_of_the_conduction_band_bottom_percent": {"Mn 3d": 57, "O 2p": 30, "Y 4d": 3, "the rest": 10}, "shares_of_the_highest_filled_state_percent": {"O 2p": 50, "Mn 3d": 42, "Y 4d": 1, "the rest": 7}, "shares_of_the_lowest_empty_state_percent": {"Mn 3d": 59, "O 2p": 27, "Y 4d": 3, "the rest": 11}, "other_spins_edge_below_the_valence_band_top_eV": 1.7, "other_spins_edge_above_the_conduction_band_bottom_eV": 1.92, "top_and_bottom_have_opposite_spins": false}, "structure": {"cell": {"a": 5.834, "b": 7.388, "c": 5.278}, "sites": [["Y", "4c", 0.0831, 0.25, 0.4821], ["Mn", "4a", 0, 0, 0], ["O", "4c", 0.4603, 0.25, 0.6146], ["O", "8d", 0.1731, 0.5545, 0.7018]], "relaxed_in": "r²SCAN+U (U = 1.7 eV on Mn)", "starting_structure": "a calculated one from the Materials Project"}, "ground_state": {"method": "r²SCAN+U", "program": "our DFT code", "energy_above_hull_meV_per_atom": 7, "magnetic_order": "ferromagnetic"}, "notes_on_the_results": {"notes": ["The remaining notes are on the crystal's structure and ground state.", "The crystal lies 7 meV per atom above another structure of this formula, a measured one (COD 2011820) in space group P6_3cm.", "The electrons with a U may settle in several states, and this is the lowest that a search found in this cell."]}, "run_times": {"this_property": ["Our DFT code, r²SCAN+U single point with density of states (20 atoms, 120 k-points, 880-point k-mesh for the density of states, spin-polarised): 98 s on 16 vCPUs (AMD EPYC)."]}}